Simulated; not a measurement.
{"formula": "ScPdSn", "space_group": "P-62m", "property": "optical response and colour of a metal", "method": {"name": "r²SCAN", "program": "dft", "known_error": "In our tests on 21 metals, its reflectance near 633 nm missed the measured one by 4 percentage points in the median, but by 19 to 28 in copper, TiN and AuAl₂, and in an earlier test by 38 in VN."}, "notes": ["The spectrum is that of independent particles, without local fields or spin–orbit coupling. The free electrons' damping isn't calculated, but taken as 0.1 eV. The transitions between bands are smeared by 0.1 eV, and their lifetimes, which would smooth peaks and dips, are left out.", "A reflectance is a flat surface's at normal incidence, and the colour is that of its mirror reflection in daylight. They and ε are means over polarisations. The film is free-standing and has that mean ε, and the sunlight is AM1.5G. The sphere is far smaller than the wavelength, and a value for a range is a mean over photon energy. The dip is the lowest clear local minimum from 390 to 750 nm, and its place is only rough.", "The lowest plasmon is taken as the first energy at which ε₁ rises through zero with an ε₂ under 2, or under 5 if that zero is sharp. The strongest peak of energy loss can lie far higher. Over 8 eV ε₁ often grazes zero, so the plasmon can be many eV wide, and another zero could have counted. Its energy hasn't been tested against measurement."], "caution": "Some of these results are doubtful; see the notes after them.", "structure": {"cell": {"a": 7.508, "c": 3.583}, "sites": [["Sc", "3f", 0.392, 0, 0], ["Pd", "1a", 0, 0, 0], ["Pd", "2d", "1/3", "2/3", 0.5], ["Sn", "3g", 0.7252, 0, 0.5]], "relaxed_in": "r²SCAN", "starting_structure": "a calculated one from the Alexandria database"}, "values": {"unscreened_plasma_energy_of_free_electrons_eV": 2.93, "least_unscreened_plasma_energy_over_polarisations_eV": 1.25, "polarisation_of_plasmon_and_onset": "along c", "lowest_plasmon_eV": 13.37, "interband_onset_eV": null, "reflectance_percent": {"450 nm": 48, "550 nm": 52, "633 nm": 50, "650 nm": 51}, "permittivity_at_633_nm": {"ε1": 8.5, "ε2": 22}, "dip_in_reflectance": {"wavelength_nm": 620, "reflectance_percent": 50}, "interband_ε2": {"0.5 eV": 5.3, "0.75 eV": 18, "1 eV": 35, "1.25 eV": 28, "1.5 eV": 21, "2 eV": 22, "3 eV": 16, "5 eV": 8.5}, "colour_CIELAB": {"L*": 77, "a*": -4, "b*": 2, "C*": 4}, "sunlight_absorbed_by_an_opaque_piece_percent": 45, "daylight_through_a_10_nm_film_percent": 19, "width_of_hyperbolic_range_eV": 0.16, "absorption_of_a_small_sphere_in_water_um2_per_um3": {"400 to 700 nm": 13, "700 to 1350 nm": 3.8}, "mean_interband_ε2_from_800_to_2500_nm": 24}, "ground_state": {"method": "r²SCAN", "program": "dft", "energy_above_hull_meV_per_atom": 0, "magnetic_order": "none"}, "notes_on_the_results": {"notes": ["The free electrons' plasma energy is 2.93 eV (1.2 across c and 4.8 along c). The plasmon is given for light polarised along c, where the crystal conducts best. That polarisation's ε₁ first rises through zero at 0.63 eV, but with an ε₂ of 16 that is too damped to count as a plasmon. The lowest zero that is sharp, or has little loss, is the plasmon at 13.37 eV.", "Up to 8 eV, the mean ε₂ of the transitions between bands has a local peak of 35 at 1.0 eV. For light polarised along c, the ε₂ of the transitions between bands is already over 1 at 0.3 eV, the lowest energy that is looked at, so no onset is given. A clear window, in which it stays under 1 just above the plasmon, is looked for only where the plasmon lies under 5 eV.", "At 633 nm, by axis, ε is 12 + 28i across c and 0.50 + 10i along c. Depending on the polarisation, it reflects 55% across c and 42% along c, a contrast of 13 points.", "The absorption of a small sphere of it in water has no strong, clear peak between 0.5 and 5 eV, but rises to 61 μm² per μm³ by 5 eV. The sphere's plasmon needs ε₁ near −3.5 and a small ε₂.", "From 0.41 eV to 0.57 eV the crystal is hyperbolic: ε₁ is negative for one polarisation and positive for another, and in both larger in size than ε₂. The loss matters least at 0.48 eV, where ε is 21 + 8.8i across c and −51 + 21i along c. Its lower end is set by the positive ε₁, and just beyond it ε is 15 + 16i across c. Its upper end is set by the negative ε₁, and just beyond it ε is −15 + 15i along c.", "Its free electrons move almost only along one direction. Such a metal often opens a gap by a Peierls distortion, which needs a larger cell or less symmetry than the relaxation allows."]}, "run_times": {"this_property": ["r²SCAN single point with independent-particle optics (9 atoms, 432 k-points, 147 bands, k·p interpolation between the k-points): 2.1 min on 4 vCPUs (AMD EPYC)."]}}